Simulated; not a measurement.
{"formula": "Sc4IrCu3", "space_group": "P4/mmm", "property": "optical response and colour of a metal", "method": {"name": "r²SCAN", "program": "dft", "known_error": "In our tests on 21 metals, its reflectance near 633 nm missed the measured one by 4 percentage points in the median, but by 19 to 28 in copper, TiN and AuAl₂, and in an earlier test by 38 in VN."}, "notes": ["The spectrum is that of independent particles, without local fields or spin–orbit coupling. The free electrons' damping isn't calculated, but taken as 0.1 eV. The transitions between bands are smeared by 0.1 eV, and their lifetimes, which would smooth peaks and dips, are left out.", "A reflectance is a flat surface's at normal incidence, and the colour is that of its mirror reflection in daylight. They and ε are means over polarisations. The film is free-standing and has that mean ε, and the sunlight is AM1.5G. The sphere is far smaller than the wavelength, and a value for a range is a mean over photon energy. The dip is the lowest clear local minimum from 390 to 750 nm, and its place is only rough.", "r²SCAN puts the filled d bands of Cu too high, so any transitions from them begin too low, in a true metal by some tenths of an eV.", "The lowest plasmon is taken as the first energy at which ε₁ rises through zero with an ε₂ under 2, or under 5 if that zero is sharp. The strongest peak of energy loss can lie far higher. Over 8 eV ε₁ often grazes zero, so the plasmon can be many eV wide, and another zero could have counted. Its energy hasn't been tested against measurement."], "structure": {"cell": {"a": 4.557, "c": 6.493}, "sites": [["Sc", "4i", 0, 0.5, 0.2468], ["Ir", "1a", 0, 0, 0], ["Cu", "1b", 0, 0, 0.5], ["Cu", "1c", 0.5, 0.5, 0], ["Cu", "1d", 0.5, 0.5, 0.5]], "relaxed_in": "r²SCAN", "starting_structure": "a calculated one from the Alexandria database"}, "values": {"unscreened_plasma_energy_of_free_electrons_eV": 4.81, "least_unscreened_plasma_energy_over_polarisations_eV": 4.73, "polarisation_of_plasmon_and_onset": "none, as they are those of the mean ε", "lowest_plasmon_eV": 13.17, "interband_onset_eV": null, "reflectance_percent": {"450 nm": 30, "550 nm": 40, "633 nm": 45, "650 nm": 46}, "permittivity_at_633_nm": {"ε1": -1.7, "ε2": 9.2}, "dip_in_reflectance": {"wavelength_nm": 450, "reflectance_percent": 30}, "interband_ε2": {"0.5 eV": 72, "0.75 eV": 29, "1 eV": 18, "1.25 eV": 9.1, "1.5 eV": 7.4, "2 eV": 8.8, "3 eV": 7.7, "5 eV": 10}, "plasmonic_quality_−ε1/ε2_at_633_nm": 0.19, "colour_CIELAB": {"L*": 70, "a*": 1, "b*": 12, "C*": 12}, "sunlight_absorbed_by_an_opaque_piece_percent": 41, "daylight_through_a_10_nm_film_percent": 45, "width_of_hyperbolic_range_eV": 0.0, "absorption_of_a_small_sphere_in_water_um2_per_um3": {"400 to 700 nm": 23, "700 to 1350 nm": 9.2}, "mean_interband_ε2_from_800_to_2500_nm": 22}, "ground_state": {"method": "r²SCAN", "program": "dft", "energy_above_hull_meV_per_atom": 10, "magnetic_order": "none"}, "notes_on_the_results": {"notes": ["The free electrons' plasma energy is 4.81 eV (4.9 across c and 4.7 along c). The mean ε₁ first rises through zero at 2.30 eV, but with an ε₂ of 8.4 that is too damped to count as a plasmon. The lowest zero that is sharp, or has little loss, is the plasmon at 13.17 eV.", "Up to 8 eV, the mean ε₂ of the transitions between bands has a local peak of 12 at 5.2 eV. It is already over 1 at 0.3 eV, the lowest energy that is looked at, so no onset is given. A clear window, in which it stays under 1 just above the plasmon, is looked for only where the plasmon lies under 5 eV.", "Between 0.5 and 5 eV, a small sphere of it in water absorbs with its most prominent peak at 2.50 eV, where its cross-section for each volume is 27 μm² per μm³ and ε is 0.71 + 6.6i. By 5 eV that cross-section has risen further, to 44. The sphere's plasmon needs ε₁ near −3.5 and a small ε₂.", "From 2.28 eV to 2.37 eV, ε₁ is negative for one polarisation and positive for another. But to count as hyperbolic it has to be larger in size than ε₂ in both, and no such range is 0.05 eV wide. Within that stretch it comes nearest at 2.32 eV, where ε is 0.18 + 8.7i across c and −0.16 + 7.6i along c.", "The remaining notes are on the crystal's structure and ground state.", "The crystal lies 10 meV per atom above another structure of this formula, one built by analogy with a form of Sc₄Cu₃Ga, in space group R-3m."]}, "run_times": {"this_property": ["r²SCAN single point with independent-particle optics (8 atoms, 490 k-points, 245-point k-mesh for the optics, 127 bands, k·p interpolation between the k-points): 46 s on 4 vCPUs (AMD EPYC)."]}}